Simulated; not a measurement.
{"formula": "RbNbCl6", "space_group": "C2/c", "property": "effective masses", "method": {"name": "r²SCAN+rVV10 without spin–orbit coupling or phonons, as the bare bands' conductivity masses, averaged over each edge's carriers at 300 K", "program": "The DFT code and BoltzTraP2 26.3.1"}, "notes": ["A carrier's mass is the harmonic mean over directions.", "The distance to the next band is the least at one k-point, among the states within 0.1 eV of the edge.", "Coordinates of k are in the reciprocal axes of the conventional cell.", "The remaining notes are on the crystal's structure and ground state.", "The gap of a halide in r²SCAN+rVV10 is typically 25 to 35% too narrow, by our tests."], "caution": "Some of these results are doubtful; see the notes after them.", "structure": {"cell": {"a": 11.845, "b": 6.134, "c": 11.961, "beta": 101.54}, "sites": [["Rb", "4e", 0, 0.0978, 0.25], ["Nb", "4c", 0.25, 0.25, 0], ["Cl", "8f", 0.0775, 0.4018, 0.8945], ["Cl", "8f", 0.1464, 0.0632, 0.535], ["Cl", "8f", 0.2141, 0.4133, 0.1686]], "relaxed_in": "r²SCAN+rVV10", "starting_structure": "a calculated one from the Materials Project"}, "values": {"electron_mass_mₑ": 3.8, "electron_masses_by_direction_mₑ": {"along b": 3.4, "at 4° from c": 3.5, "at 4° from the normal to the bc plane": 5.0}, "electron_density_of_states_mass_mₑ": 4.8, "effective_density_of_conduction_states_at_300_K_per_cm3": 2.6e+20, "conduction_bottom_at": "zone-boundary point k = (0.5, 0.5, −0.5)", "distance_to_the_next_conduction_band_eV": 0.0, "hole_mass_mₑ": 6.5, "hole_masses_by_direction_mₑ": {"at 19° from [101]": 4.6, "at 18° from [10−1]": 7.4, "along b": 8.9}, "hole_density_of_states_mass_mₑ": 17, "effective_density_of_valence_states_at_300_K_per_cm3": 1.8e+21, "valence_top_at": "zone-boundary point k = (0.5, 0.5, −0.5)", "distance_to_the_next_valence_band_eV": 0.0}, "ground_state": {"method": "r²SCAN+rVV10", "program": "dft", "energy_above_hull_meV_per_atom": 0, "magnetic_order": "none"}, "notes_on_the_results": {"on_the_method": {"known_error": "We have no test on bands as narrow as its electrons' and holes', whose masses depend strongly on the functional, and whose real carriers often hop as small polarons."}}, "run_times": {"this_property": ["r²SCAN+rVV10 single point with band energies, 6 runs (16 atoms, 24 k-points): from 10 s (bands at 44 k-points) to 59 s (bands at 320 k-points) on 16 vCPUs (Intel Xeon), summing to 3.0 min.", "r²SCAN+rVV10 single point with band energies (16 atoms, 24 k-points, bands at 1 k-point): 16 s on 4 vCPUs (Intel Xeon).", "BoltzTraP2, band interpolation and Boltzmann transport (16 atoms, 17 bands, 616 irreducible k-points): 27 s on 4 vCPUs (Intel Xeon).", "Together these used 51 vCPU-minutes."]}}